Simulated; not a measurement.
{"series": "Exchange of X in Si(NMe2)3X with NH3, in the gas", "what_changes": "the ligand X", "about": "These values are gathered from the members' own records, and the series may have further members that aren't given here. A pair of members is compared in the methods that have both. The methods disagree on it if two put it in opposite orders, each by more than any stated margin, and it's otherwise too close to tell if one is within that margin. Signs are counted likewise. A percentage is null where the mean size is within the margin. Agreement between methods doesn't show that they're right.", "quantities": [{"quantity": "the reaction's enthalpy at 298 K, in kJ/mol", "methods_and_checks": ["Single points, in Gaussian bases, on PBE0-D3(BJ) structures, with shared vibrational and spin–orbit terms. CCSD(T) is in a triple-zeta basis, with MP2's correction to quadruple zeta. A member may never have been made. The check that follows covers only the members that are marked as within it. On 30 measured exchange enthalpies (nearly all the mean, per ligand, of replacing all of a centre's halides, methyls or hydrides with HF or water), ωB97M-V is off by a mean of 5 kJ/mol (11%), and passes the marks that were set beforehand."], "members": [{"member": "SiH(NMe2)3 (X = H)", "note": "It's within the check.", "ωB97M-V": -56.1, "PBE0-D3(BJ)": -50.0, "r²SCAN-D4": -57.5, "ωB97M(2)": -53.7, "CCSD(T)": -55.7}, {"member": "SiMe(NMe2)3 (X = Me)", "note": "It's within the check.", "ωB97M-V": -66.6, "PBE0-D3(BJ)": -63.4, "r²SCAN-D4": -68.7, "ωB97M(2)": -67.3, "CCSD(T)": -67.7}, {"member": "Si(NMe2)4 (X = NMe2, dimethylamido)", "ωB97M-V": 8.6, "PBE0-D3(BJ)": 7.1, "r²SCAN-D4": 6.3, "ωB97M(2)": 8.4, "CCSD(T)": 9.1}], "agreement": {"margin": 4.0, "all methods": {"on_each_member's_sign": {"agree": 3, "disagree": 0}, "on_each_pair's_order": {"agree": 3, "disagree": 0}}, "PBE0-D3(BJ) against ωB97M-V": {"on_each_member's_sign": {"agree": 3, "disagree": 0}, "on_each_pair's_order": {"agree": 3, "disagree": 0}, "mean_difference": 2.6, "mean_absolute_difference_as_percent_of_the_mean_size": 8.2, "mean_absolute_difference_in_changes_between_members_as_percent_of_their_mean_size": 10.1}, "r²SCAN-D4 against ωB97M-V": {"on_each_member's_sign": {"agree": 3, "disagree": 0}, "on_each_pair's_order": {"agree": 3, "disagree": 0}, "mean_difference": -1.93, "mean_absolute_difference_as_percent_of_the_mean_size": 4.4, "mean_absolute_difference_in_changes_between_members_as_percent_of_their_mean_size": 1.2}, "ωB97M(2) against ωB97M-V": {"on_each_member's_sign": {"agree": 3, "disagree": 0}, "on_each_pair's_order": {"agree": 3, "disagree": 0}, "mean_difference": 0.5, "mean_absolute_difference_as_percent_of_the_mean_size": 2.5, "mean_absolute_difference_in_changes_between_members_as_percent_of_their_mean_size": 4.1}, "CCSD(T) against ωB97M-V": {"on_each_member's_sign": {"agree": 3, "disagree": 0}, "on_each_pair's_order": {"agree": 3, "disagree": 0}, "mean_difference": -0.0667, "mean_absolute_difference_as_percent_of_the_mean_size": 1.5, "mean_absolute_difference_in_changes_between_members_as_percent_of_their_mean_size": 2.1}}}, {"quantity": "the saddle point's enthalpy over the separate reactants at 298 K, in kJ/mol", "methods_and_checks": ["Single points, in Gaussian bases, on PBE0-D3(BJ) structures, with shared vibrational and spin–orbit terms. CCSD(T) is in a triple-zeta basis, with MP2's correction to quadruple zeta. A member may never have been made. The check that follows covers only the members that are marked as within it. A check on 9 measured activation energies (of β-hydride elimination from alkyls of B, Al and Ga, and of the decay of SiH4, Si2H6 and GeH4) missed its marks, as only 5 gave a saddle in PBE0. With ωB97M-V added for such saddles, 9 of the same cases give one, and ωB97M-V is off by a mean of 10 kJ/mol (6.3%), and most on Si2H6, whose saddle lies under its products. Its changes between like molecules are 83% off, and too few are clear for a verdict. Any complex of the two reactants isn't calculated here. Where a Lewis acid meets a base such as NH3 or H2O, the barrier from their complex can be higher by 100 kJ/mol or more."], "members": [{"member": "SiH(NMe2)3 (X = H)", "ωB97M-V": 165.9, "PBE0-D3(BJ)": 153.2, "r²SCAN-D4": 151.5, "ωB97M(2)": 171.7, "CCSD(T)": 173.1}, {"member": "SiMe(NMe2)3 (X = Me)", "ωB97M-V": 227.0, "PBE0-D3(BJ)": 219.4, "r²SCAN-D4": 216.2, "ωB97M(2)": 232.3, "CCSD(T)": 231.8}, {"member": "Si(NMe2)4 (X = NMe2, dimethylamido)", "ωB97M-V": 153.0, "PBE0-D3(BJ)": 142.3, "r²SCAN-D4": 139.3, "ωB97M(2)": 153.7, "CCSD(T)": 152.9}], "agreement": {"margin": 4.0, "all methods": {"on_each_member's_sign": {"agree": 3, "disagree": 0}, "on_each_pair's_order": {"agree": 3, "disagree": 0}}, "PBE0-D3(BJ) against ωB97M-V": {"on_each_member's_sign": {"agree": 3, "disagree": 0}, "on_each_pair's_order": {"agree": 3, "disagree": 0}, "mean_difference": -10.3, "mean_absolute_difference_as_percent_of_the_mean_size": 5.7, "mean_absolute_difference_in_changes_between_members_as_percent_of_their_mean_size": 6.9}, "r²SCAN-D4 against ωB97M-V": {"on_each_member's_sign": {"agree": 3, "disagree": 0}, "on_each_pair's_order": {"agree": 3, "disagree": 0}, "mean_difference": -13.0, "mean_absolute_difference_as_percent_of_the_mean_size": 7.1, "mean_absolute_difference_in_changes_between_members_as_percent_of_their_mean_size": 4.9}, "ωB97M(2) against ωB97M-V": {"on_each_member's_sign": {"agree": 3, "disagree": 0}, "on_each_pair's_order": {"agree": 3, "disagree": 0}, "mean_difference": 3.93, "mean_absolute_difference_as_percent_of_the_mean_size": 2.2, "mean_absolute_difference_in_changes_between_members_as_percent_of_their_mean_size": 6.9}, "CCSD(T) against ωB97M-V": {"on_each_member's_sign": {"agree": 3, "disagree": 0}, "on_each_pair's_order": {"agree": 3, "disagree": 0}, "mean_difference": 3.97, "mean_absolute_difference_as_percent_of_the_mean_size": 2.2, "mean_absolute_difference_in_changes_between_members_as_percent_of_their_mean_size": 9.9}}}]}